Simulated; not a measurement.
{"formula": "Mg2Co5GaB2", "space_group": "P4/mbm", "property": "optical response and colour of a metal", "method": {"name": "r²SCAN", "program": "dft", "known_error": "In our tests on 21 metals, its reflectance near 633 nm missed the measured one by 4 percentage points in the median, but by 19 to 28 in copper, TiN and AuAl₂, and in an earlier test by 38 in VN."}, "notes": ["The spectrum is that of independent particles, without local fields or spin–orbit coupling. The free electrons' damping isn't calculated, but taken as 0.1 eV. The transitions between bands are smeared by 0.1 eV, and their lifetimes, which would smooth peaks and dips, are left out.", "A reflectance is a flat surface's at normal incidence, and the colour is that of its mirror reflection in daylight. They and ε are means over polarisations. The film is free-standing and has that mean ε, and the sunlight is AM1.5G. The sphere is far smaller than the wavelength, and a value for a range is a mean over photon energy.", "The lowest plasmon is taken as the first energy at which ε₁ rises through zero with an ε₂ under 2, or under 5 if that zero is sharp. The strongest peak of energy loss can lie far higher. Over 8 eV ε₁ often grazes zero, so the plasmon can be many eV wide, and another zero could have counted. Its energy hasn't been tested against measurement.", "The remaining notes are on the crystal's structure and ground state.", "r²SCAN puts the magnetic metals Cr, Fe and Co too low in energy beside many of their compounds, so one that has been made can seem unstable, most of all where that element is among its competing phases."], "values": {"unscreened_plasma_energy_of_free_electrons_eV": 3.46, "least_unscreened_plasma_energy_over_polarisations_eV": 2.74, "polarisation_of_plasmon_and_onset": "along c", "lowest_plasmon_eV": 16.4, "interband_onset_eV": null, "reflectance_percent": {"450 nm": 46, "550 nm": 47, "633 nm": 50, "650 nm": 51}, "permittivity_at_633_nm": {"ε1": -0.13, "ε2": 16}, "interband_ε2": {"0.5 eV": 57, "0.75 eV": 25, "1 eV": 24, "1.25 eV": 20, "1.5 eV": 22, "2 eV": 16, "3 eV": 10, "5 eV": 8.0}, "plasmonic_quality_−ε1/ε2_at_633_nm": 0.01, "colour_CIELAB": {"L*": 75, "a*": 2, "b*": 3, "C*": 4}, "sunlight_absorbed_by_an_opaque_piece_percent": 46, "daylight_through_a_10_nm_film_percent": 31, "width_of_hyperbolic_range_eV": 0.0, "absorption_of_a_small_sphere_in_water_um2_per_um3": {"400 to 700 nm": 19, "700 to 1350 nm": 6.4}, "mean_interband_ε2_from_800_to_2500_nm": 27}, "structure": {"cell": {"a": 8.737, "c": 2.762}, "sites": [["Mg", "4g", 0.1765, 0.6765, 0], ["Co", "2c", 0, 0.5, 0.5], ["Co", "8j", 0.0691, 0.2207, 0.5], ["Ga", "2a", 0, 0, 0], ["B", "4g", 0.3774, 0.8774, 0]], "relaxed_in": "r²SCAN", "starting_structure": "a calculated one from the Alexandria database"}, "ground_state": {"method": "r²SCAN", "program": "dft", "energy_above_hull_meV_per_atom": 16, "magnetic_order": "none"}, "notes_on_the_results": {"notes": ["The free electrons' plasma energy is 3.46 eV (2.7 across c and 4.6 along c). The plasmon is given for light polarised along c, where the crystal conducts best. That polarisation's ε₁ first rises through zero at 1.35 eV, but with an ε₂ of 20 that is too damped to count as a plasmon. The lowest zero that is sharp, or has little loss, is the plasmon at 16.40 eV.", "For light polarised along c, the ε₂ of the transitions between bands is already over 1 at 0.3 eV, the lowest energy that is looked at, so no onset is given. A clear window, in which it stays under 1 just above the plasmon, is looked for only where the plasmon lies under 5 eV.", "At 633 nm, by axis, ε is 0.29 + 16i across c and −0.98 + 15i along c.", "The absorption of a small sphere of it in water has no strong, clear peak between 0.5 and 5 eV, but rises to 52 μm² per μm³ by 5 eV. The sphere's plasmon needs ε₁ near −3.5 and a small ε₂.", "From 2.75 eV to 3.27 eV, ε₁ is negative for one polarisation and positive for another, and that is the widest of several such stretches. But to count as hyperbolic it has to be larger in size than ε₂ in both, and no such range is 0.05 eV wide. Within that stretch it comes nearest at 3.00 eV, where ε is −1.7 + 11i across c and 1.9 + 9.0i along c."]}, "run_times": {"this_property": ["r²SCAN single point with independent-particle optics (20 atoms, 288 k-points, 144-point k-mesh for the optics, 247 bands, k·p interpolation between the k-points): 3.5 min on 4 vCPUs (AMD EPYC)."]}}